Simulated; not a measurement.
{"subject": "Diffusion of F as an interstitial, or on a site beside an interstitial N atom, along the Σ13 (510)[001] symmetric tilt boundary of TiN (rock salt)", "series": ["Interstitials diffusing along the Σ13 (510)[001] symmetric tilt boundary of TiN (rock salt), in which the moving element changes", "Diffusion of F as an interstitial, or on a site beside an interstitial N atom, along grain boundaries of TiN (rock salt), in which the boundary changes"], "method": "Plane-wave PAW r²SCAN, at a cutoff of 570 eV, with no spin–orbit coupling, zero-point energy, tunnelling or entropy. The periodic cell has 232 sites and one defect, 8.5 Å from its images. Its size is fixed, as are the atoms at its second boundary, 13.3 Å away. The perfect crystal's cell has 128 sites, and meshes that are about as dense. A learned potential proposed the defect's forms and the hops between them, some of several atoms at once, within about 4.5 Å of the boundary. An optimiser of ours then relaxed on r²SCAN's forces the forms that might be lowest, and the forms and saddles of the lowest routes, aiming at 0.03 eV/Å, on 4 k-points and with a Gaussian smearing of 0.25 eV. Those runs had no spin. It passed by those of the host's hops that the potential, corrected by the case's DFT results, put about 0.3 eV or more under their route's top. Hops in which atoms pass from site to site in a ring round the cell were left out. Each relaxed hop was traced from end to end, in steps that move no atom by more than about 1 Å, so a short one may have no points but its ends and its top. No frequencies were calculated. Each energy is a single point on 24 k-points, with a search for lower electronic states, extrapolated from a smearing of 0.15 eV. There the program solves a few k-points and interpolates to the rest, and the search's trials take a coarser mesh. The other methods are such single points on r²SCAN's deciding structures, on 24 k-points, scaled to their own volume of TiN: PBEsol (510 eV, lengths × 0.9931) and RPBE (510 eV, lengths × 1.01). Lengths, charges and moments are r²SCAN's. A route is a chain of hops that carries F on without end, at least partly along the named direction, and its migration barrier is its highest point over that defect's lowest form. A guest and its vacancy or extra atom travel together, within about half the cell's width, so routes on which they part are left out. Of the host's atoms only N was sent from site to site, so forms and routes with antisites weren't sought, though any that turned up count. They could raise or lower the barrier. Each migration barrier counts from the lowest state in its own cell, so where the boundary binds the mover it can have a higher one than the crystal and still carry more.", "known_errors": "In random cases without a gap, a second search, twice as hard and on another potential, changed the easiest direction's value by 0.03 eV on average (2% of the mean value), and by over 0.1 eV in 4 of 32, and the other direction's by 0.02 eV on average (1% of the mean value), and by over 0.1 eV in 3 of 32. In tests, mostly of metals' grain boundaries, a new search in a cell of about twice the area changed the easiest direction's value by 0.15 eV on average (8% of the mean value), and by over 0.1 eV in 7 of 12, and the other direction's by 0.13 eV on average (6% of the mean value), and by over 0.1 eV in 3 of 11. One ordered boundary or interface at 0 K isn't a real one, which is more disordered and has many routes.", "lab_check": "Too few measurements could be compared to pass or fail our migration barriers in conducting compounds. The mean error of r²SCAN was 1.56 eV for 3 loosely measured activation energies of guests in films of TiN (205% of their size, with all of ours too high). Such measurements disagree widely, and a film may have open gaps between its grains.", "clean_boundary": {"method": "r²SCAN", "crystal": "rock salt", "sigma": 13, "disorientation_deg": 22.62, "energy_J_m2": 2.165, "excess_volume_A": 1.24, "work_of_separation_J_m2": 1.45, "roomiest_hole_radius_A": 2.83, "roomiest_hole_radius_in_the_bulk_A": 1.83, "repeat_in_coincidence_cells": 1, "found_by": "A search of 475 trials on interatomic potentials, ranked by the learned PET-MAD, varied the grains' slide, the boundary's number of atoms and its repeat, at the crystal's composition. r²SCAN relaxed the lowest candidates, and this is the lowest of those that ended soundly, or the simplest that ties with it."}, "doubts": ["Some of these results are doubtful; see the notes after them."], "in_the_perfect_crystal": [{"defect": "F as an interstitial, or on a site beside an interstitial N atom", "searched": {"PET-MAD": {"starts": 48, "forms": 5, "paths": 99}, "r²SCAN": {"forms": 2, "paths": 5, "further_tops_looked_at": 5}}, "forms": [{"form": "A", "F": {"neighbours_A": {"Ti": [1.97, 1.97, 1.97, 1.98], "N": [2.12, 2.12, 2.12, 2.12]}, "next_atom_beyond_those_A": 3.51, "Voronoi_volume_A3": 7.4, "from_the_nearest_N_site_A": 1.83, "Bader_charge_e": -0.77}, "over_the_lowest_form_eV": {"r²SCAN": 0.0}}], "main_hops": [{"hop": 1, "between_forms": ["A", "A"], "atoms_that_move_A": [["F", 2.11]], "F_at_the_top": {"neighbours_A": {"Ti": [1.87, 1.87], "N": [1.95, 2.13]}, "next_atom_beyond_those_A": 2.39, "Voronoi_volume_A3": 8.6, "Bader_charge_e": -0.78}, "top_over_its_two_ends_eV": {"r²SCAN": [1.14, 1.14]}, "top_over_the_lowest_form_eV": {"r²SCAN": 1.14}}], "lowest_route_in_any_direction": {"hops_in_a_repeat": 2, "repeat_A": 3.0, "highest_hop": 1, "migration_barrier_eV": {"r²SCAN": 1.14, "PBEsol": 1.18, "RPBE": 0.94}}}], "at_the_boundary": [{"defect": "F as an interstitial, or on a site beside an interstitial N atom", "searched": {"PET-MAD": {"starts": 157, "forms": 60, "paths": 348}, "r²SCAN": {"forms": 11, "paths": 10, "further_tops_looked_at": 25}}, "forms": [{"form": "A", "F": {"height_A": 0.62, "neighbours_A": {"Ti": [1.98, 2.08]}, "next_atom_beyond_those_A": 2.69, "Voronoi_volume_A3": 20.5, "from_the_nearest_N_site_A": 2.59, "Bader_charge_e": -0.78}, "over_the_lowest_form_eV": {"r²SCAN": 0.0}}, {"form": "B", "F": {"height_A": 0.24, "neighbours_A": {"Ti": [1.87]}, "next_atom_beyond_those_A": 2.53, "Voronoi_volume_A3": 22.9, "from_the_nearest_N_site_A": 2.36, "Bader_charge_e": -0.76}, "over_the_lowest_form_eV": {"r²SCAN": 0.8}}, {"form": "C", "F": {"height_A": 1.98, "neighbours_A": {"Ti": [2.01, 2.1, 2.15, 2.42, 2.47], "N": [2.29]}, "next_atom_beyond_those_A": 2.6, "Voronoi_volume_A3": 10.8, "from_the_nearest_N_site_A": 0.56, "Bader_charge_e": -0.86}, "N_atom_farthest_off_a_site": {"height_A": 0.34, "neighbours_A": {"Ti": [1.82, 2.02, 2.24], "F": [2.29]}, "next_atom_beyond_those_A": 2.61, "Voronoi_volume_A3": 14.9, "from_the_nearest_N_site_A": 1.72}, "F_to_that_A": 2.29, "host_atoms_well_off_their_sites": 1, "over_the_lowest_form_eV": {"r²SCAN": 3.72}}, {"form": "D", "F": {"height_A": 1.47, "neighbours_A": {"Ti": [2.08, 2.13, 2.2, 2.4, 2.51], "N": [2.46]}, "next_atom_beyond_those_A": 2.71, "Voronoi_volume_A3": 11.4, "from_the_nearest_N_site_A": 0.46, "Bader_charge_e": -0.87, "moment_muB": 0.02}, "N_atom_farthest_off_a_site": {"height_A": 0.03, "neighbours_A": {"Ti": [1.96, 2.0, 2.08, 2.08], "N": [2.31, 2.38, 2.42], "F": [2.46]}, "next_atom_beyond_those_A": 3.38, "Voronoi_volume_A3": 10.9, "from_the_nearest_N_site_A": 1.94}, "F_to_that_A": 2.46, "host_atoms_well_off_their_sites": 1, "over_the_lowest_form_eV": {"r²SCAN": 5.01}}], "main_hops": [{"hop": 1, "between_forms": ["B", "B"], "atoms_that_move_A": [["F", 2.17]], "F_at_the_top": {"height_A": 0.0, "neighbours_A": {"Ti": [2.25, 2.26], "N": [2.51, 2.51]}, "next_atom_beyond_those_A": 3.09, "Voronoi_volume_A3": 22.0, "Bader_charge_e": -0.83}, "top_over_its_two_ends_eV": {"r²SCAN": [0.31, 0.31]}, "top_over_the_lowest_form_eV": {"r²SCAN": 1.11}}, {"hop": 2, "between_forms": ["C", "D"], "atoms_that_move_A": [["F", 2.75], ["N", 2.0], ["N", 1.79]], "F_at_the_top": {"height_A": 1.92, "neighbours_A": {"Ti": [1.91, 1.96, 2.01], "N": [2.13, 2.24, 2.41]}, "next_atom_beyond_those_A": 2.5, "Voronoi_volume_A3": 9.0, "Bader_charge_e": -0.81}, "top_over_its_two_ends_eV": {"r²SCAN": [2.43, 1.14]}, "top_over_the_lowest_form_eV": {"r²SCAN": 6.15}}], "lowest_route_along_[001]": {"hops_in_a_repeat": 2, "repeat_A": {"[001]": 4.23, "[1-50]": 0.0}, "highest_hop": 1, "migration_barrier_eV": {"r²SCAN": 1.11, "PBEsol": 1.06, "RPBE": 1.03}}, "lowest_route_along_[1-50]": {"hops_in_a_repeat": 8, "repeat_A": {"[001]": 0.0, "[1-50]": 10.79}, "highest_hop": 2, "migration_barrier_eV": {"r²SCAN": 6.15, "PBEsol": 6.2, "RPBE": 5.8}}}], "result": {"in the perfect crystal": {"migration_barrier_eV": {"r²SCAN": 1.14, "PBEsol": 1.18, "RPBE": 0.94}}, "along [001]": {"migration_barrier_eV": {"r²SCAN": 1.11, "PBEsol": 1.06, "RPBE": 1.03}}, "along [1-50]": {"migration_barrier_eV": {"r²SCAN": 6.15, "PBEsol": 6.2, "RPBE": 5.8}}, "segregation_energy_eV_negative_if_bound": {"r²SCAN": -7.45, "PBEsol": -7.36, "RPBE": -7.11}, "easiest_top_over_the_lowest_state_in_the_perfect_crystal_eV": {"r²SCAN": -6.34, "PBEsol": -6.3, "RPBE": -6.08}, "easiest_direction_less_the_perfect_crystal_eV": {"r²SCAN": -0.03, "PBEsol": -0.12, "RPBE": 0.09}, "agreement": "The methods disagree on the sign. In PBEsol the migration barrier is lower along the boundary. In RPBE the migration barrier is higher along the boundary. In r²SCAN the difference is within 0.05 eV of zero. They span 0.21 eV, or 175% of the largest.", "with_the_segregation_energy_counted": {"about": "That difference plus the segregation energy is the change in the activation energy of the flux that this defect carries, while it's dilute and in equilibrium with the perfect crystal. A strongly bound one soon fills its sites, and then gains less. Another defect may carry more.", "easiest_direction_less_the_perfect_crystal_eV": {"r²SCAN": -7.48, "PBEsol": -7.48, "RPBE": -7.03}, "agreement": "The methods agree on the sign. In r²SCAN, PBEsol and RPBE that flux has a lower activation energy along the boundary. They span 0.45 eV, or 6% of the largest."}, "log10_rates": {"about": "The common logarithm of (kT/h) exp(−E/kT), per second, with that migration barrier as E. The prefactor is assumed, and entropies and correlation are left out, so it may be off by a few powers of ten. It's for a defect that is already there.", "at_100_C": {"easiest direction": {"r²SCAN": -2.1, "PBEsol": -1.4, "RPBE": -1.0, "spread": 1.1}, "perfect crystal": {"r²SCAN": -2.5, "PBEsol": -3.0, "RPBE": 0.2, "spread": 3.2}}, "at_400_C": {"easiest direction": {"r²SCAN": 4.8, "PBEsol": 5.2, "RPBE": 5.4, "spread": 0.6}, "perfect crystal": {"r²SCAN": 4.6, "PBEsol": 4.3, "RPBE": 6.1, "spread": 1.8}}}}, "structures": {"of": "F as an interstitial, or on a site beside an interstitial N atom, at the boundary, relaxed in r²SCAN", "cell_A": [[8.4644, 0.0, 0.0], [4.2322, 10.79, 0.0], [0.0, 0.0, 26.5496]], "boundary_at_z_A": 13.27, "symbols": "Ti Ti Ti Ti Ti Ti Ti Ti Ti Ti Ti Ti N N N N N N N N N N N N Ti Ti Ti Ti Ti Ti Ti Ti Ti Ti Ti Ti Ti Ti Ti Ti Ti Ti Ti Ti Ti Ti Ti Ti Ti Ti Ti Ti Ti Ti Ti Ti Ti Ti Ti Ti Ti Ti Ti Ti Ti Ti Ti Ti Ti Ti Ti Ti Ti Ti Ti Ti Ti Ti Ti Ti Ti Ti Ti Ti Ti Ti Ti Ti Ti Ti Ti Ti Ti Ti Ti Ti Ti Ti Ti Ti Ti Ti Ti Ti Ti Ti Ti Ti Ti Ti Ti Ti Ti Ti Ti Ti Ti Ti Ti Ti Ti Ti Ti Ti Ti Ti Ti Ti N N N N N N N N N N N N N N N N N N N N N N N N N N N N N N N N N N N N N N N N N N N N N N N N N N N N N N N N N N N N N N N N N N N N N N N N N N N N N N N N N N N N N N N N N N N N N N N N N N N N N N N N F", "lowest_form_A": [[3.17, 7.29, 0.97], [1.06, 5.28, 1.25], [3.17, 3.27, 1.74], [1.06, 3.27, 24.81], [3.17, 5.28, 25.3], [1.06, 7.29, 25.58], [7.41, 7.29, 0.97], [5.29, 5.28, 1.25], [7.41, 3.27, 1.74], [5.29, 3.27, 24.81], [7.41, 5.28, 25.3], [5.29, 7.29, 25.58], [1.06, 7.42, 0.96], [3.17, 5.31, 1.12], [1.06, 3.24, 1.57], [3.17, 3.24, 24.98], [1.06, 5.31, 25.43], [3.17, 7.42, 25.59], [5.29, 7.42, 0.96], [7.41, 5.31, 1.12], [5.29, 3.24, 1.57], [7.41, 3.24, 24.98], [5.29, 5.31, 25.43], [7.41, 7.42, 25.59], [1.06, 1.26, 2.19], [3.17, 10.06, 2.61], [1.06, 7.98, 2.87], [3.17, 5.8, 3.34], [1.06, 3.75, 3.73], [3.18, 1.68, 4.16], [1.06, 10.38, 4.6], [3.17, 8.3, 4.96], [1.06, 6.23, 5.36], [3.18, 4.16, 5.77], [1.06, 2.09, 6.19], [3.18, 0.01, 6.63], [1.06, 8.72, 7.08], [3.18, 6.66, 7.5], [1.06, 4.58, 7.9], [3.17, 2.51, 8.31], [1.06, 0.44, 8.66], [3.17, 9.13, 9.11], [1.06, 7.07, 9.54], [3.17, 5.01, 9.93], [1.06, 2.82, 10.4], [3.17, 0.75, 10.66], [1.06, 9.56, 11.08], [3.18, 7.53, 11.54], [1.06, 5.53, 12.06], [3.18, 3.53, 12.3], [1.06, 3.36, 14.22], [3.15, 5.5, 14.52], [1.06, 7.5, 15.02], [3.17, 9.52, 15.47], [1.06, 0.73, 15.78], [3.18, 2.81, 16.15], [1.06, 4.98, 16.58], [3.18, 7.03, 17.01], [1.06, 9.1, 17.45], [3.16, 0.41, 17.88], [1.06, 2.48, 18.24], [3.17, 4.56, 18.63], [1.06, 6.63, 19.05], [3.17, 8.7, 19.47], [1.06, -0.01, 19.92], [3.18, 2.07, 20.36], [1.06, 4.14, 20.78], [3.17, 6.21, 21.19], [1.06, 8.28, 21.59], [3.17, 10.36, 21.94], [1.06, 1.67, 22.38], [3.17, 3.74, 22.82], [1.06, 5.8, 23.21], [3.17, 7.97, 23.68], [1.06, 10.06, 23.94], [3.17, 1.25, 24.36], [5.29, 1.26, 2.19], [7.41, 10.06, 2.61], [5.29, 7.98, 2.87], [7.41, 5.8, 3.34], [5.29, 3.74, 3.73], [7.41, 1.68, 4.16], [5.29, 10.38, 4.6], [7.41, 8.3, 4.96], [5.29, 6.23, 5.36], [7.4, 4.16, 5.77], [5.29, 2.09, 6.19], [7.41, 0.01, 6.63], [5.29, 8.72, 7.08], [7.41, 6.66, 7.5], [5.29, 4.58, 7.92], [7.41, 2.51, 8.31], [5.29, 0.44, 8.67], [7.41, 9.13, 9.11], [5.29, 7.07, 9.54], [7.41, 5.01, 9.93], [5.29, 2.83, 10.4], [7.41, 0.75, 10.66], [5.29, 9.56, 11.08], [7.41, 7.53, 11.54], [5.29, 5.53, 12.03], [7.41, 3.53, 12.3], [5.29, 3.5, 14.24], [7.43, 5.5, 14.52], [5.29, 7.5, 15.02], [7.41, 9.52, 15.47], [5.29, 0.71, 15.89], [7.4, 2.81, 16.15], [5.29, 4.98, 16.61], [7.4, 7.03, 17.01], [5.29, 9.12, 17.45], [7.43, 0.41, 17.88], [5.29, 2.49, 18.24], [7.41, 4.56, 18.63], [5.29, 6.63, 19.05], [7.41, 8.7, 19.47], [5.29, -0.01, 19.92], [7.4, 2.07, 20.36], [5.29, 4.14, 20.78], [7.41, 6.21, 21.19], [5.29, 8.29, 21.59], [7.41, 10.36, 21.94], [5.29, 1.67, 22.38], [7.41, 3.74, 22.82], [5.29, 5.8, 23.21], [7.41, 7.97, 23.68], [5.29, 10.06, 23.94], [7.41, 1.25, 24.36], [3.18, 1.23, 2.02], [1.06, 10.01, 2.49], [3.17, 7.92, 2.92], [1.06, 5.8, 3.28], [3.17, 3.73, 3.7], [1.06, 1.66, 4.13], [3.17, 10.39, 4.57], [1.06, 8.31, 4.99], [3.18, 6.24, 5.41], [1.06, 4.17, 5.81], [3.17, 2.09, 6.23], [1.06, 0.01, 6.63], [3.18, 8.72, 7.04], [1.06, 6.65, 7.46], [3.17, 4.58, 7.86], [1.06, 2.5, 8.28], [3.18, 0.42, 8.7], [1.06, 9.15, 9.14], [3.18, 7.08, 9.58], [1.06, 5.02, 9.98], [3.17, 2.89, 10.35], [1.06, 0.81, 10.76], [3.18, 9.59, 11.25], [1.06, 7.57, 11.7], [3.18, 5.5, 12.16], [3.18, 3.36, 14.23], [1.06, 5.46, 14.39], [3.17, 7.54, 14.85], [1.06, 9.55, 15.3], [3.19, 0.77, 15.8], [1.06, 2.86, 16.21], [3.17, 4.98, 16.56], [1.06, 7.05, 16.97], [3.18, 9.12, 17.41], [1.06, 0.4, 17.85], [3.17, 2.47, 18.27], [1.06, 4.55, 18.68], [3.17, 6.62, 19.09], [1.06, 8.7, 19.51], [3.17, -0.01, 19.92], [1.06, 2.07, 20.32], [3.17, 4.15, 20.73], [1.06, 6.22, 21.14], [3.18, 8.3, 21.56], [1.06, 10.38, 21.98], [3.17, 1.65, 22.42], [1.06, 3.72, 22.86], [3.18, 5.79, 23.26], [1.06, 7.91, 23.63], [3.17, 10.0, 24.06], [1.06, 1.22, 24.53], [7.41, 1.23, 2.02], [5.29, 10.01, 2.49], [7.41, 7.92, 2.92], [5.29, 5.8, 3.28], [7.41, 3.73, 3.7], [5.29, 1.66, 4.13], [7.41, 10.39, 4.57], [5.29, 8.31, 4.99], [7.41, 6.24, 5.41], [5.29, 4.17, 5.82], [7.41, 2.09, 6.23], [5.29, 0.01, 6.64], [7.41, 8.72, 7.04], [5.29, 6.65, 7.46], [7.41, 4.58, 7.86], [5.29, 2.5, 8.28], [7.41, 0.42, 8.7], [5.29, 9.15, 9.14], [7.41, 7.08, 9.58], [5.29, 5.01, 9.99], [7.41, 2.89, 10.35], [5.29, 0.81, 10.78], [7.41, 9.59, 11.25], [5.29, 7.57, 11.71], [7.4, 5.5, 12.15], [5.29, 3.39, 12.3], [7.4, 3.36, 14.23], [5.29, 5.46, 14.41], [7.41, 7.54, 14.85], [5.29, 9.54, 15.32], [7.39, 0.77, 15.79], [5.29, 2.86, 16.19], [7.41, 4.98, 16.56], [5.29, 7.06, 16.98], [7.41, 9.12, 17.41], [5.29, 0.4, 17.85], [7.41, 2.47, 18.27], [5.29, 4.55, 18.68], [7.41, 6.62, 19.09], [5.29, 8.7, 19.51], [7.41, -0.01, 19.92], [5.29, 2.07, 20.32], [7.41, 4.15, 20.73], [5.29, 6.22, 21.14], [7.41, 8.3, 21.56], [5.29, 10.37, 21.98], [7.41, 1.65, 22.42], [5.29, 3.72, 22.85], [7.41, 5.79, 23.26], [5.29, 7.91, 23.63], [7.41, 10.0, 24.06], [5.29, 1.22, 24.53], [1.06, 3.46, 12.27], [1.06, 1.31, 13.89]], "top_of_the_easiest_route_A": [[3.17, 7.29, 0.97], [1.06, 5.28, 1.25], [3.17, 3.27, 1.74], [1.06, 3.27, 24.81], [3.17, 5.28, 25.3], [1.06, 7.29, 25.58], [7.41, 7.29, 0.97], [5.29, 5.28, 1.25], [7.41, 3.27, 1.74], [5.29, 3.27, 24.81], [7.41, 5.28, 25.3], [5.29, 7.29, 25.58], [1.06, 7.42, 0.96], [3.17, 5.31, 1.12], [1.06, 3.24, 1.57], [3.17, 3.24, 24.98], [1.06, 5.31, 25.43], [3.17, 7.42, 25.59], [5.29, 7.42, 0.96], [7.41, 5.31, 1.12], [5.29, 3.24, 1.57], [7.41, 3.24, 24.98], [5.29, 5.31, 25.43], [7.41, 7.42, 25.59], [1.05, 1.26, 2.19], [3.16, 10.06, 2.61], [1.05, 7.97, 2.87], [3.16, 5.8, 3.34], [1.04, 3.74, 3.73], [3.16, 1.68, 4.17], [1.04, 10.37, 4.61], [3.15, 8.29, 4.96], [1.04, 6.22, 5.36], [3.15, 4.15, 5.78], [1.03, 2.08, 6.2], [3.14, 0.0, 6.64], [1.03, 8.71, 7.08], [3.14, 6.65, 7.51], [1.03, 4.57, 7.92], [3.15, 2.5, 8.32], [1.01, 0.42, 8.67], [3.09, 9.12, 9.12], [1.02, 7.08, 9.55], [3.14, 5.0, 9.94], [1.03, 2.81, 10.4], [3.12, 0.74, 10.65], [0.92, 9.58, 11.27], [3.14, 7.53, 11.55], [1.03, 5.52, 12.02], [3.17, 3.51, 12.31], [1.07, 3.5, 14.24], [3.19, 5.52, 14.53], [1.11, 7.51, 15.02], [3.22, 9.53, 15.48], [1.1, 0.72, 15.87], [3.21, 2.82, 16.14], [1.08, 4.99, 16.61], [3.22, 7.05, 17.01], [1.08, 9.11, 17.47], [3.21, 0.4, 17.86], [1.09, 2.5, 18.23], [3.2, 4.58, 18.63], [1.09, 6.64, 19.05], [3.21, 8.71, 19.47], [1.09, 0.0, 19.9], [3.2, 2.08, 20.36], [1.08, 4.14, 20.78], [3.2, 6.22, 21.19], [1.08, 8.29, 21.58], [3.2, 10.37, 21.94], [1.07, 1.68, 22.38], [3.19, 3.74, 22.82], [1.07, 5.8, 23.21], [3.19, 7.97, 23.68], [1.07, 10.06, 23.94], [3.18, 1.25, 24.36], [5.28, 1.25, 2.19], [7.39, 10.06, 2.61], [5.28, 7.97, 2.87], [7.4, 5.8, 3.34], [5.28, 3.74, 3.73], [7.39, 1.68, 4.17], [5.27, 10.37, 4.61], [7.39, 8.29, 4.96], [5.27, 6.22, 5.36], [7.38, 4.14, 5.77], [5.27, 2.08, 6.19], [7.38, 0.0, 6.64], [5.26, 8.71, 7.08], [7.38, 6.64, 7.5], [5.26, 4.58, 7.92], [7.37, 2.5, 8.32], [5.26, 0.4, 8.69], [7.38, 9.11, 9.08], [5.25, 7.05, 9.54], [7.38, 4.99, 9.94], [5.25, 2.82, 10.41], [7.36, 0.72, 10.68], [5.25, 9.53, 11.07], [7.36, 7.51, 11.52], [5.28, 5.52, 12.02], [7.4, 3.5, 12.31], [5.3, 3.51, 14.24], [7.43, 5.52, 14.53], [5.33, 7.53, 15.0], [7.55, 9.58, 15.28], [5.34, 0.74, 15.9], [7.43, 2.81, 16.14], [5.32, 5.0, 16.61], [7.44, 7.08, 17.0], [5.37, 9.12, 17.42], [7.45, 0.42, 17.88], [5.32, 2.5, 18.23], [7.44, 4.57, 18.63], [5.32, 6.65, 19.04], [7.44, 8.71, 19.47], [5.32, 0.0, 19.92], [7.43, 2.08, 20.35], [5.31, 4.15, 20.77], [7.43, 6.22, 21.19], [5.31, 8.29, 21.59], [7.42, 10.37, 21.94], [5.31, 1.68, 22.38], [7.42, 3.74, 22.82], [5.3, 5.8, 23.21], [7.42, 7.97, 23.68], [5.3, 10.06, 23.94], [7.42, 1.26, 24.36], [3.16, 1.22, 2.02], [1.05, 10.0, 2.5], [3.16, 7.92, 2.92], [1.05, 5.8, 3.28], [3.16, 3.72, 3.7], [1.04, 1.66, 4.14], [3.15, 10.38, 4.58], [1.04, 8.31, 4.99], [3.15, 6.23, 5.41], [1.04, 4.16, 5.82], [3.15, 2.08, 6.23], [1.03, 0.0, 6.64], [3.14, 8.71, 7.05], [1.03, 6.64, 7.46], [3.14, 4.57, 7.87], [1.03, 2.49, 8.28], [3.13, 0.41, 8.7], [1.01, 9.15, 9.19], [3.14, 7.07, 9.59], [1.03, 5.0, 9.99], [3.14, 2.88, 10.36], [1.01, 0.79, 10.79], [3.12, 9.57, 11.28], [1.01, 7.55, 11.71], [3.16, 5.49, 12.15], [1.05, 3.38, 12.31], [3.19, 3.38, 14.24], [1.08, 5.48, 14.4], [3.22, 7.56, 14.84], [1.16, 9.54, 15.44], [3.23, 0.8, 15.76], [1.09, 2.87, 16.19], [3.2, 5.0, 16.56], [1.1, 7.06, 16.98], [3.22, 9.13, 17.42], [1.1, 0.41, 17.84], [3.21, 2.48, 18.26], [1.09, 4.56, 18.68], [3.2, 6.64, 19.09], [1.09, 8.71, 19.52], [3.2, 0.0, 19.9], [1.08, 2.08, 20.32], [3.2, 4.16, 20.73], [1.08, 6.22, 21.14], [3.2, 8.3, 21.56], [1.08, 10.38, 21.98], [3.19, 1.66, 22.41], [1.07, 3.72, 22.85], [3.19, 5.8, 23.26], [1.07, 7.92, 23.63], [3.19, 10.0, 24.06], [1.07, 1.22, 24.53], [7.4, 1.22, 2.02], [5.28, 10.0, 2.5], [7.4, 7.92, 2.92], [5.28, 5.8, 3.28], [7.39, 3.72, 3.7], [5.27, 1.66, 4.14], [7.39, 10.38, 4.57], [5.27, 8.3, 4.99], [7.38, 6.23, 5.41], [5.27, 4.16, 5.82], [7.38, 2.08, 6.24], [5.26, 0.0, 6.64], [7.38, 8.71, 7.03], [5.26, 6.64, 7.46], [7.38, 4.56, 7.87], [5.26, 2.48, 8.28], [7.36, 0.41, 8.71], [5.24, 9.13, 9.13], [7.37, 7.06, 9.57], [5.26, 5.0, 9.99], [7.38, 2.87, 10.36], [5.23, 0.8, 10.78], [7.3, 9.54, 11.12], [5.25, 7.56, 11.7], [7.39, 5.48, 12.15], [5.28, 3.38, 12.31], [7.42, 3.38, 14.24], [5.31, 5.49, 14.4], [7.46, 7.55, 14.84], [5.35, 9.57, 15.27], [7.45, 0.79, 15.76], [5.32, 2.88, 16.2], [7.44, 5.0, 16.56], [5.33, 7.07, 16.96], [7.46, 9.15, 17.36], [5.33, 0.41, 17.85], [7.44, 2.49, 18.27], [5.32, 4.57, 18.68], [7.44, 6.64, 19.08], [5.32, 8.71, 19.5], [7.44, 0.0, 19.91], [5.32, 2.08, 20.32], [7.43, 4.16, 20.73], [5.31, 6.23, 21.14], [7.43, 8.31, 21.56], [5.31, 10.38, 21.97], [7.42, 1.66, 22.41], [5.3, 3.72, 22.85], [7.42, 5.8, 23.26], [5.3, 7.92, 23.63], [7.42, 10.0, 24.06], [5.3, 1.22, 24.53], [-0.0, 10.05, 13.28]]}, "notes_on_the_results": {"doubts": ["For F as an interstitial, or on a site beside an interstitial N atom, at the boundary: its highest hop along [1-50] moves 3 atoms at once, by 6.5 Å in all, in a cell only 8.5 Å wide, so its barrier may depend on that width."]}, "run_times": ["search for forms and paths on the learned potential PET-MAD (233 atoms): 10,574 s on 16 vCPUs (Intel Xeon).", "r²SCAN relaxations of forms, paths and saddles in the DFT code, 16 runs (233 atoms): 33 to 199 s each on one H100.", "force constants on the learned potential PET-MAD, from which DFT's optimiser starts, 13 runs (233 atoms): 61 to 232 s each on 8 vCPUs (AMD EPYC, Intel Xeon).", "search for forms and paths on the learned potential PET-MAD, 24 runs (129 to 233 atoms): 3 to 4,704 s each on 8 vCPUs (AMD EPYC, Intel Xeon).", "r²SCAN single point, with a search for lower electronic states, in the DFT code, 10 runs (128 to 233 atoms): 30 to 127 s each on one H100.", "PBEsol stresses of the perfect crystal, for its lattice, in the DFT code (2 atoms): 5 s on 16 vCPUs (AMD EPYC).", "PBEsol single point, with a search for lower electronic states, in the DFT code, 6 runs (129 to 233 atoms): 21 to 50 s each on one H100.", "RPBE stresses of the perfect crystal, for its lattice, in the DFT code (2 atoms): 5 s on 16 vCPUs (AMD EPYC).", "RPBE single point, with a search for lower electronic states, in the DFT code, 6 runs (129 to 233 atoms): 20 to 54 s each on one H100.", "r²SCAN relaxations of forms, paths and saddles in the DFT code, 11 runs (129 atoms): 244 to 1,804 s each on 8 vCPUs (AMD EPYC 9755).", "PBEsol single point, with a search for lower electronic states, in the DFT code (128 atoms): 163 s on 16 vCPUs (AMD EPYC).", "RPBE single point, with a search for lower electronic states, in the DFT code (128 atoms): 169 s on 16 vCPUs (AMD EPYC)."]}